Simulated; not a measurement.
{"formula": "Cs2SO4", "space_group": "Pnma", "property": "the electronic and static permittivities, Born charges and optical vibrations at Γ", "method": {"name": "the dielectric response, starting from the crystal as relaxed in revPBE", "program": "our DFT code", "run_in": "revPBE", "as_run": ["Our DFT code calculated the response to a field and the vibrations at Γ by perturbation theory in revPBE, for the relaxed crystal."], "by_quantity": ["birefringence: revPBE, of the electrons alone, at long wavelengths; in size", "refractive index: revPBE, of the electrons alone, at long wavelengths"], "in_general": "Perturbation theory gives the electronic permittivity and, except in most magnets, the Born charges. Where it can't take the ground state's functional, another stands in. Harmonic vibrations give the ions' part. Against measurements, r²SCAN's electronic permittivity was typically 5% off (HSE06's 2%), at worst 31% high or 66% low, and the top frequency 3%. Across 120 crystals, r²SCAN's static permittivity was typically 4% off below 20, and 21% above. Our DFT code gives the electrons' response and force constants. A repeat uses VASP. Our own scripts take slopes where runs give only forces or Berry phases, impose symmetry and sum rules, find the modes, and apply Gonze and Lee's formulas."}, "notes": ["Our DFT code calculated the response to a field and the vibrations at Γ by perturbation theory in revPBE, for the relaxed crystal."], "structure": {"cell": {"a": 8.978, "b": 6.413, "c": 11.485}, "sites": [["Cs", "4c", 0.0036, 0.25, 0.1849], ["Cs", "4c", 0.3432, 0.25, 0.9115], ["S", "4c", 0.2578, 0.25, 0.586], ["O", "4c", 0.2041, 0.25, 0.4609], ["O", "4c", 0.4252, 0.25, 0.5894], ["O", "8d", 0.1992, 0.0575, 0.6462]], "relaxed_in": "revPBE", "starting_structure": "a measured one from the Crystallography Open Database"}, "values": {"electronic_permittivity": 2.31, "static_permittivity": 10.6, "refractive_index": 1.52, "birefringence": 0.01, "lowest_optical_vibration_at_Γ_in_cm⁻¹": 26, "highest_vibration_at_Γ_without_the_longitudinal_shift_in_cm⁻¹": 1072, "highest_vibration_at_Γ_with_the_longitudinal_shift_in_cm⁻¹": 1081}, "notes_on_the_results": {"notes": ["Electronic permittivity ε∞, with the ions held: 2.30 along a, 2.33 along b and 2.31 along c, with a mean of 2.31. Well below the gap and above the vibrations, the mean gives a refractive index of 1.520, and the birefringence is 0.010.", "Born charges in e, as means over directions: Cs1 +1.35, Cs2 +1.31, S +3.04, O1 −1.44 (principal values −2.18, −1.10 and −1.06), O2 −1.38 (principal values −2.13, −1.03 and −1.00), O3 −1.44 (principal values −2.25, −1.06 and −1.01).", "Static permittivity, with the ions free and the cell held: 10.6 along a, 11.1 along b and 10.0 along c, with a mean of 10.6. Of the 8.24 that the ions add to the mean, 1.81 comes from the vibration at 65 cm⁻¹ (kinetic energy 47% O, 34% Cs and 19% S), 1.23 from that at 60 cm⁻¹ (53% O, 29% Cs and 18% S) and 1.12 from that at 57 cm⁻¹ (63% O and 28% Cs). The lowest vibration that adds 0.1 or more is at 38 cm⁻¹ (95% Cs), and adds 0.37. The polar vibrations' mean frequency, weighted by what each adds and taken over inverse squares, is 61 cm⁻¹.", "Optical vibrations at Γ, without the longitudinal shift, run from 26 to 1072 cm⁻¹, and number 81. The lowest one's kinetic energy is 72% Cs and 23% O, and the highest one's 53% O and 46% S. With the field that a long polar wave brings, the highest frequency in any direction is 1081 cm⁻¹."]}, "run_times": {"this_calculation": ["Our DFT code, revPBE DFPT Γ-point phonons, permittivity and Born charges with their ground state (28 atoms, 18 k-points, 18-point k-mesh for the density and further k-points of its own for the field's response): 75 s on 16 vCPUs (AMD EPYC)."]}}